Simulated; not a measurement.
{"title": "The residual resistivity of TaC (rock salt) with vacancies on sites of C, 2.9 for each 100 of all its sites, which is 6% of its C sites", "composition, at.%": {"Ta": 51.5, "C": 48.5}, "the perfect crystal": "TaC (rock salt), Fm-3m (225)", "series": ["The residual resistivity of TaC (rock salt) with vacancies on sites of C", "The residual resistivity of TaC (rock salt) with defects, about 3 for each 100 of all the crystal's sites", "The residual resistivity of carbides with vacancies on sites of C, about 3 for each 100 of all the crystal's sites"], "method": "The Kubo–Greenwood formula, summed by our own script on the levels and velocities of plane-wave PAW DFT in VASP 6.6.1, in r²SCAN, PBEsol and LDA, all on structures that PBEsol relaxed at 520 eV on 2×2×2 k-points. Each method has one self-consistent run on each cell, on 8 other inequivalent k-points, at 400 eV, with a Gaussian smearing of 0.1 eV and the PBE PAW datasets C and Ta. The runs have no spin, and no moments were tried. A periodic cell conducts perfectly by itself, so each one's conductivity, as a mean over directions, was summed with an added scattering rate η of 0.1 to 0.5 eV (a Lorentzian's half width), and fitted to 1/(ρ + aη) + cη. The result is the cells' mean ρ, and the extrapolation is our own. The atoms are at rest, so it leaves out phonons, as well as grain boundaries, surfaces, spin–orbit coupling and localisation beyond the cell.", "structures found by": "Three supercells of different shapes each had 104 Ta and 104 C sites. In each, 6 random C atoms were taken out. Each cell was shaken and relaxed on the learned potential PET-MAD, and PBEsol then relaxed its atoms and its cell. The disorder is frozen in, and wasn't annealed. We didn't calculate whether the crystal would hold so much, or would hold it in this form, so a real film may instead have other defects, clusters or a second phase.", "our tests": "We compared about 680 of our results with about 3 defects for each 100 sites, in PBEsol, with the dilute limit by another method and program, which they needn't match exactly. In hosts with ample carriers, about 530 defects with no spin gave a median of 0.99 times that limit, with four fifths between 0.78 and 1.22 times, and all between 0.3 and 2.5. Another 70 weak scatterers, whose limit is under 5 µΩ·cm, gave 0.8 to 2.3 times, and 34 that were run with spin 0.2 to 1.9. In semimetals and other hosts with few carriers, 46 gave 0.1 to 3.3 times. That leaves out the cases that we call unresolved and ten whose guests lay in another place, and no larger amount was compared. The functionals share these errors, so their spread is no bound on them.", "lab check": "This method narrowly passed its lab check on crystals. r²SCAN (or PBEsol, for three with moments) was off by a factor of 1.32 on average, where our limit for passing is 1.35, against the measured residual resistivities of 21 crystals with 2 to 26% of vacancies or solutes. It gave 0.6 to 1.3 times the measured value, but 3.5 times for one nitride whose perfect crystal is unstable. It put in the right order all ten pairs that differ only in amount, and whose measured values differ by over 20%. None had interstitials or exchanged atoms, and none was of NiAl, TiN, Ru, Mo, Rh or Ir.", "results": {"r²SCAN": {"the residual resistivity, in µΩ·cm": 43.2, "the same from each cell alone, µΩ·cm": [42.3, 50.5, 36.8], "the same from η of 0.2 to 0.6 eV, µΩ·cm": 46.8, "the same for the perfect crystal, which should give zero, µΩ·cm": 0.1, "states at the Fermi level, per eV and atom": 0.29, "the perfect crystal's states there": 0.31}, "PBEsol": {"the residual resistivity, in µΩ·cm": 43.0, "the same from each cell alone, µΩ·cm": [42.1, 50.3, 36.6], "the same from η of 0.2 to 0.6 eV, µΩ·cm": 46.5, "the same for the perfect crystal, which should give zero, µΩ·cm": 0.1, "states at the Fermi level, per eV and atom": 0.31, "the perfect crystal's states there": 0.32}, "LDA": {"the residual resistivity, in µΩ·cm": 42.7, "the same from each cell alone, µΩ·cm": [41.8, 50.0, 36.2], "the same from η of 0.2 to 0.6 eV, µΩ·cm": 46.2, "the same for the perfect crystal, which should give zero, µΩ·cm": 0.1, "states at the Fermi level, per eV and atom": 0.31, "the perfect crystal's states there": 0.32}}, "the methods' range, as % of their mean": 1, "the resistivity over the number of defects for each 100 of all the sites, µΩ·cm": {"r²SCAN": 15, "PBEsol": 15, "LDA": 15}, "each element's rough share of the states at the Fermi level within the atoms' spheres, in r²SCAN, %": {"Ta": 86, "C": 14}, "the relaxed cells, in PBEsol": {"density, g/cm³": 14.6, "the perfect crystal's density, g/cm³": 14.6, "swelling over the perfect crystal with as many sites, % by volume (unsure by 0.5 points or more)": -0.4, "the largest principal strain of any cell against the perfect crystal, at equal volumes, % (unsure by up to 2 points)": 0.1, "rms move of the atoms from their sites, Å": 0.03, "shortest and typical distance from an atom of the first element to the nearest of the second, Å": {"C–C": [3.09, 3.12], "C–Ta": [2.12, 2.2], "Ta–Ta": [3.04, 3.09]}}, "the first cell": {"vectors, Å": [[6.657, -8.876, 6.653], [-11.088, -6.653, -0.002], [4.437, -6.659, -11.09]], "atoms, Å": [["C", -2.19, -17.74, -4.44], ["C", -2.22, -8.87, -8.87], ["C", 6.65, -15.54, -2.22], ["C", 8.87, -13.31, -2.21], ["C", 0.01, -17.73, -2.24], ["C", 2.22, -11.1, -6.65], ["C", 4.43, -8.87, -6.65], ["C", -4.42, -13.3, -6.65], ["C", 2.21, -13.34, -4.42], ["C", 4.45, -11.1, -4.43], ["C", -4.42, -15.53, -4.43], ["C", 2.22, -15.54, -2.23], ["C", 4.42, -13.32, -2.21], ["C", 6.66, -11.09, -2.22], ["C", -2.21, -15.53, -2.23], ["C", -4.42, -8.86, -6.67], ["C", 4.44, -15.53, 0.0], ["C", 6.66, -13.32, 0.0], ["C", -2.22, -17.76, 0.0], ["C", 0.0, -8.88, -6.65], ["C", 2.22, -6.65, -6.64], ["C", -6.66, -11.09, -6.65], ["C", -2.22, -13.3, -4.45], ["C", -0.02, -11.09, -4.44], ["C", 2.23, -8.87, -4.43], ["C", 4.44, -6.66, -4.43], ["C", -4.43, -11.08, -4.45], ["C", 0.0, -13.33, -2.22], ["C", 2.23, -11.1, -2.21], ["C", 4.44, -8.87, -2.21], ["C", -4.44, -13.32, -2.21], ["C", 0.01, -15.53, -0.02], ["C", 4.44, -11.1, -0.01], ["C", -4.44, -15.53, 0.0], ["C", -4.42, -6.65, -4.45], ["C", 4.44, -13.32, 2.21], ["C", 6.66, -11.1, 2.22], ["C", -2.21, -15.54, 2.21], ["C", -2.22, -8.88, -4.45], ["C", 0.0, -6.67, -4.44], ["C", -6.66, -8.88, -4.45], ["C", -2.22, -11.09, -2.22], ["C", 0.01, -8.88, -2.22], ["C", 2.23, -6.66, -2.22], ["C", -6.66, -11.1, -2.22], ["C", -2.21, -13.32, 0.0], ["C", 0.0, -11.1, 0.0], ["C", 2.23, -8.88, 0.0], ["C", -4.44, -11.1, 0.01], ["C", 0.01, -13.32, 2.22], ["C", 2.23, -11.1, 2.21], ["C", 4.44, -8.87, 2.22], ["C", -4.44, -13.32, 2.21], ["C", -6.66, -6.66, -2.23], ["C", 2.22, -13.32, 4.43], ["C", 4.44, -11.09, 4.44], ["C", -4.43, -15.53, 4.43], ["C", -4.44, -8.88, -2.22], ["C", -2.21, -6.66, -2.22], ["C", 0.01, -4.43, -2.22], ["C", -8.87, -8.88, -2.23], ["C", -2.21, -8.87, 0.01], ["C", 0.01, -6.67, 0.0], ["C", 2.23, -4.44, 0.0], ["C", -6.65, -8.88, 0.0], ["C", -2.21, -11.1, 2.23], ["C", 0.01, -8.88, 2.22], ["C", 2.23, -6.66, 2.21], ["C", -6.65, -11.09, 2.21], ["C", -2.21, -13.31, 4.45], ["C", -0.01, -11.09, 4.44], ["C", 2.22, -8.87, 4.43], ["C", 4.44, -6.64, 4.43], ["C", 0.01, -17.74, -6.65], ["C", -6.66, -4.44, -0.01], ["C", 6.65, -17.74, -4.44], ["C", 8.86, -15.53, -4.44], ["C", 0.01, -19.95, -4.44], ["C", -4.42, -6.67, 0.0], ["C", -2.21, -4.44, -0.01], ["C", -0.01, -2.2, -0.01], ["C", -8.87, -6.65, 0.0], ["C", -4.43, -8.87, 2.23], ["C", -2.21, -6.66, 2.23], ["C", 0.0, -4.43, 2.21], ["C", -4.44, -15.52, -8.88], ["C", 2.22, -15.54, -6.64], ["C", 4.43, -13.32, -6.65], ["C", 6.65, -11.09, -6.67], ["C", -2.2, -15.52, -6.65], ["C", 4.42, -15.54, -4.44], ["C", 6.66, -13.32, -4.44], ["C", -2.22, -13.31, -8.86], ["C", -0.01, -11.09, -8.87], ["C", 2.21, -8.87, -8.87], ["C", 4.44, -6.66, -8.86], ["C", -4.42, -11.08, -8.87], ["C", 0.0, -13.31, -6.65], ["Ta", 6.66, -13.31, -6.66], ["Ta", 2.23, -20.03, -4.43], ["Ta", 4.5, -17.76, -4.43], ["Ta", 6.63, -15.52, -4.43], ["Ta", 8.88, -13.31, -4.45], ["Ta", -0.01, -13.29, -8.85], ["Ta", 2.2, -11.09, -8.89], ["Ta", 4.44, -8.88, -8.88], ["Ta", -2.19, -17.72, -6.66], ["Ta", 0.01, -15.53, -6.7], ["Ta", 2.19, -13.35, -6.63], ["Ta", 4.42, -11.1, -6.66], ["Ta", -0.05, -17.8, -4.44], ["Ta", 2.27, -15.5, -4.44], ["Ta", 4.43, -13.32, -4.43], ["Ta", 6.7, -11.11, -4.45], ["Ta", 0.03, -19.95, -2.24], ["Ta", 2.22, -17.76, -2.17], ["Ta", 4.4, -15.54, -2.22], ["Ta", 6.64, -13.31, -2.22], ["Ta", -4.43, -13.27, -8.85], ["Ta", -2.22, -11.08, -8.96], ["Ta", -0.02, -8.89, -8.85], ["Ta", 2.23, -6.66, -8.86], ["Ta", -4.43, -15.52, -6.67], ["Ta", -2.2, -13.39, -6.65], ["Ta", 0.08, -11.11, -6.67], ["Ta", 2.2, -8.85, -6.68], ["Ta", 4.43, -6.65, -6.63], ["Ta", -2.28, -15.51, -4.43], ["Ta", -0.02, -13.23, -4.44], ["Ta", 2.21, -11.09, -4.42], ["Ta", 4.47, -8.87, -4.42], ["Ta", -2.19, -17.73, -2.22], ["Ta", 0.03, -15.52, -2.16], ["Ta", 2.21, -13.33, -2.3], ["Ta", 4.43, -11.1, -2.21], ["Ta", -0.01, -17.75, -0.02], ["Ta", 2.22, -15.59, -0.01], ["Ta", 4.52, -13.32, -0.01], ["Ta", 6.66, -11.1, 0.02], ["Ta", -4.51, -11.09, -6.68], ["Ta", -2.2, -8.79, -6.66], ["Ta", 0.02, -6.65, -6.65], ["Ta", 2.22, -4.44, -6.71], ["Ta", -4.42, -13.29, -4.43], ["Ta", -2.23, -11.1, -4.36], ["Ta", -0.02, -8.89, -4.44], ["Ta", 2.21, -6.73, -4.43], ["Ta", -4.44, -15.52, -2.19], ["Ta", -2.2, -13.33, -2.26], ["Ta", 0.03, -11.13, -2.21], ["Ta", 2.23, -8.87, -2.2], ["Ta", 4.42, -6.65, -2.3], ["Ta", -2.22, -15.56, -0.02], ["Ta", -0.08, -13.3, -0.01], ["Ta", 2.22, -11.03, 0.01], ["Ta", 4.44, -8.96, 0.0], ["Ta", -2.21, -17.69, 2.22], ["Ta", 0.03, -15.53, 2.19], ["Ta", 2.23, -13.32, 2.27], ["Ta", 4.44, -11.09, 2.21], ["Ta", -6.58, -11.09, -4.41], ["Ta", -4.43, -8.86, -4.44], ["Ta", -2.22, -6.66, -4.43], ["Ta", -0.07, -4.44, -4.43], ["Ta", -4.46, -11.11, -2.19], ["Ta", -2.22, -8.87, -2.23], ["Ta", 0.03, -6.63, -2.24], ["Ta", 2.23, -4.45, -2.14], ["Ta", -4.35, -13.31, -0.01], ["Ta", -2.22, -11.08, -0.01], ["Ta", 0.01, -8.89, 0.0], ["Ta", 2.15, -6.67, -0.01], ["Ta", -4.46, -15.53, 2.2], ["Ta", -2.21, -13.33, 2.25], ["Ta", 0.02, -11.11, 2.22], ["Ta", 2.24, -8.87, 2.21], ["Ta", 4.43, -6.65, 2.29], ["Ta", -2.22, -15.53, 4.43], ["Ta", -0.01, -13.29, 4.45], ["Ta", 2.2, -11.09, 4.41], ["Ta", 4.45, -8.88, 4.42], ["Ta", -6.66, -8.91, -2.25], ["Ta", -4.44, -6.66, -2.24], ["Ta", -2.2, -4.44, -2.22], ["Ta", 0.02, -2.24, -2.24], ["Ta", -6.65, -11.04, -0.02], ["Ta", -4.43, -8.89, 0.0], ["Ta", -2.2, -6.64, 0.0], ["Ta", 0.02, -4.43, -0.01], ["Ta", -4.45, -11.12, 2.23], ["Ta", -2.21, -8.87, 2.25], ["Ta", 0.02, -6.64, 2.23], ["Ta", 2.24, -4.46, 2.19], ["Ta", -4.42, -13.29, 4.43], ["Ta", -2.21, -11.09, 4.39], ["Ta", -0.02, -8.89, 4.44], ["Ta", -8.88, -8.87, -0.02], ["Ta", -6.64, -6.66, 0.01], ["Ta", -4.44, -4.45, 0.0], ["Ta", -2.23, -2.23, 0.01], ["Ta", -0.01, -22.16, -4.43], ["Ta", -6.66, -8.87, 2.23]]}, "run_times": ["relaxations with the learned potential PET-MAD, and not DFT, 4 runs (202 to 208 atoms): 22 to 41 s each on 4 vCPUs (AMD EPYC, Intel Xeon).", "PBEsol relaxation, in VASP, 4 runs (202 to 208 atoms): 468 to 1,587 s each on 32 vCPUs (AMD EPYC).", "r²SCAN single point with optical matrix elements, in VASP, 6 runs (202 to 208 atoms): 992 to 1,514 s each on 32 vCPUs (AMD EPYC, Intel Xeon).", "PBEsol single point with optical matrix elements, in VASP, 6 runs (202 to 208 atoms): 798 to 1,248 s each on 32 vCPUs (AMD EPYC).", "LDA single point with optical matrix elements, in VASP, 6 runs (202 to 208 atoms): 655 to 1,384 s each on 32 vCPUs (AMD EPYC, Intel Xeon)."]}